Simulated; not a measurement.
{"series": "Films of LuS (space group Fm-3m) with diffuse faces", "what_changes": "the face and the current's direction", "about": "These values are gathered from the members' own records, and the series may have further members that aren't given here. A pair of members is compared in the methods that have both. The methods disagree on it if two put it in opposite orders, each by more than any stated margin, and it's otherwise too close to tell if one is within that margin. Signs are counted likewise. A percentage is null where the mean size is within the margin. Agreement between methods doesn't show that they're right.", "quantities": [{"quantity": "the resistivity at 10 nm and 295 K, in µΩ cm", "methods_and_checks": ["Plane-wave PAW DFT, on perfect crystals, each at its functional's own 0 K lattice. Each film or square line is a flawless single crystal at 295 K, with the bulk's bands, and with walls that are assumed to scatter every electron diffusely. Grain boundaries, liners, surface states and confinement are left out, so the narrowest widths only show that model's limit. It's solved in the relaxation-time approximation, in which each state takes the transport time of the nearest patch of the Fermi surface in the bulk's full Boltzmann solution for scattering by phonons. A mean is over 192 evenly spread orientations, as for long grains in series. This model passed its lab check on elemental metals' films. With diffuse faces the main method differed from 16 measured rises in resistivity of thin single-crystal films, of 6 elemental metals and nearly all from one laboratory, by 39% on average (12 too low), where our limit for passing is 50%, and gave about half of the one magnet's. It differed from 12 less certain values by a factor of 1.5 on average. An earlier study of this model missed a stricter limit on more films. Lines are unchecked. No compound has a firm check. The indices count a conventional cell whose a, b and c are 5.36, 5.36 and 5.36 Å. In r²SCAN, RPBE and r²SCAN with spin–orbit coupling the program warned that its phonons hadn't converged with their meshes."], "members": [{"member": "(001), with the current along [110]", "r²SCAN": 29.1, "PBEsol": 21.9, "RPBE": 37.6, "r²SCAN with spin–orbit coupling": 30.6}, {"member": "(001), with the current at right angles to [110]", "r²SCAN": 29.1, "PBEsol": 21.9, "RPBE": 37.6, "r²SCAN with spin–orbit coupling": 30.6}, {"member": "(110), with the current along [1-10]", "r²SCAN": 31.9, "PBEsol": 25.0, "RPBE": 40.5, "r²SCAN with spin–orbit coupling": 33.7}, {"member": "(110), with the current at right angles to [1-10]", "r²SCAN": 29.4, "PBEsol": 22.3, "RPBE": 37.9, "r²SCAN with spin–orbit coupling": 30.9}, {"member": "(111), with the current along [10-1]", "r²SCAN": 31.1, "PBEsol": 24.1, "RPBE": 39.7, "r²SCAN with spin–orbit coupling": 32.8}, {"member": "(111), with the current at right angles to [10-1]", "r²SCAN": 31.1, "PBEsol": 24.1, "RPBE": 39.7, "r²SCAN with spin–orbit coupling": 32.8}], "agreement": {"margin": 0.3, "all methods": {"on_each_member's_sign": {"agree": 6, "disagree": 0}, "on_each_pair's_order": {"agree": 11, "disagree": 0, "too_close_to_tell": 4}}, "PBEsol against r²SCAN": {"on_each_member's_sign": {"agree": 6, "disagree": 0}, "on_each_pair's_order": {"agree": 11, "disagree": 0, "too_close_to_tell": 4}, "mean_difference": -7.07, "mean_absolute_difference_as_percent_of_the_mean_size": 23.3, "mean_absolute_difference_in_changes_between_members_as_percent_of_their_mean_size": 10.1}, "RPBE against r²SCAN": {"on_each_member's_sign": {"agree": 6, "disagree": 0}, "on_each_pair's_order": {"agree": 11, "disagree": 0, "too_close_to_tell": 4}, "mean_difference": 8.55, "mean_absolute_difference_as_percent_of_the_mean_size": 28.2, "mean_absolute_difference_in_changes_between_members_as_percent_of_their_mean_size": 4.1}, "r²SCAN with spin–orbit coupling against r²SCAN": {"on_each_member's_sign": {"agree": 6, "disagree": 0}, "on_each_pair's_order": {"agree": 11, "disagree": 0, "too_close_to_tell": 4}, "mean_difference": 1.62, "mean_absolute_difference_as_percent_of_the_mean_size": 5.3, "mean_absolute_difference_in_changes_between_members_as_percent_of_their_mean_size": 10.6}}}]}